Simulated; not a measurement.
{"formula": "KScHBP2O9", "space_group": "P-1", "property": "lattice thermal conductivity", "of": {"temperature_K": 300}, "method": {"name": "the phonons' Boltzmann equation with three-phonon, four-phonon and isotope scattering, and wave-like tunnelling between branches, on forces from r²SCAN", "program": "The DFT code, phono3py 4.13 and FourPhonon 1.3, with our own scripts for the force constants", "known_error": "In our tests near 300 K, some in PBEsol, crystals that were too anharmonic for this method or had imaginary modes came out at 0.3 to 4 times the measured value."}, "notes": ["An element's sites are numbered in the order in which the structure lists them.", "Wavevectors q are in the reciprocal axes of the conventional cell.", "The remaining notes are on the crystal's structure and ground state.", "The gap in r²SCAN is typically 20 to 30% too narrow, by our tests."], "caution": "Some of these results are doubtful; see the notes after them.", "values": {"conductivity_W_per_m_K": null}, "structure": {"cell": {"a": 5.277, "b": 8.327, "c": 8.33, "alpha": 88.69, "beta": 79.77, "gamma": 86.8}, "sites": [["K", "2i", 0.2208, 0.3205, 0.119], ["Sc", "2i", 0.2201, 0.8027, 0.1983], ["H", "2i", 0.0911, 0.8741, 0.5222], ["B", "2i", 0.3909, 0.7289, 0.5613], ["P", "2i", 0.2868, 0.9427, 0.8068], ["P", "2i", 0.3073, 0.426, 0.7015], ["O", "2i", 0.0384, 0.998, 0.7445], ["O", "2i", 0.0614, 0.3646, 0.8], ["O", "2i", 0.2202, 0.8043, 0.4568], ["O", "2i", 0.2212, 0.8264, 0.952], ["O", "2i", 0.2432, 0.6059, 0.6647], ["O", "2i", 0.3732, 0.3387, 0.5353], ["O", "2i", 0.437, 0.0812, 0.8475], ["O", "2i", 0.4691, 0.8467, 0.6679], ["O", "2i", 0.4677, 0.5921, 0.2063]], "relaxed_in": "r²SCAN", "starting_structure": "a measured one from the Crystallography Open Database"}, "ground_state": {"method": "r²SCAN", "program": "dft", "energy_above_hull_meV_per_atom": 0, "magnetic_order": "none"}, "notes_on_the_results": {"notes": ["The conductivity isn't settled, since the calculation gives its phonons a mean width of 22.3% of their frequencies, counting none as over 100%, which is too wide for the method, whose limit is 8%. That width may be the method's error, since the crystal has stiff bonds, with phonons up to 3695 cm⁻¹, and where such bonds swing, as in a molecular ion, this method can overstate four-phonon scattering. Without four-phonon scattering, whose calculated rates are unsure once they are so high, the mean width would be 2.1%. The fitted force constants give no imaginary phonon.", "The solution itself came to 1.35 W/(m K), as a mean over directions. That and the figures below may be far off, and count as no values. In our tests, crystals that were too anharmonic mostly came out at 0.4 to 0.9 times their measured conductivities, but CuI at 4 times. The force constants were fitted to the forces in 142 randomly displaced supercells, with Born charges found by perturbation theory with r²SCAN.", "By direction, the solution came to 1.42 W/(m K) along a, 1.36 along b and 1.23 along c, and its principal values are 1.17, 1.28 and 1.61. The lowest lies 44° from c.", "The heat capacity is 2.10 MJ/(m³ K). In displacements as large as classical thermal motion's, the cubic forces are 14% of the harmonic ones. The strongest bonds set that figure, which says little of a loosely held atom. Over all the modes, most of which carry little heat, the phonons' widths are on average 22.3% of their frequencies, and would be 2.1% without four-phonon scattering. Four-phonon collisions make 60% of the scattering of those that carry the heat.", "Half of the heat is carried by phonons below 74 cm⁻¹, and nine tenths below 252, in a spectrum that reaches 3695 and whose widest gap runs from 1285 to 3689. Half is carried by free paths of over 3.3 nm, in modes that hold 1.2% of the heat capacity. Half is carried by phonons that are faster than 2.8 km/s, and half by those that live longer than 1.4 ps. These medians follow whichever modes still carry the heat, so more scattering can raise them.", "By frequency, in steps of 50 cm⁻¹ from zero, the shares of the heat are 25, 35, 14, 9, 7, 4, 1 and 0%, with 5% above 400. By branch, counted from the lowest at each wavevector, the first 6 carry 16, 23, 18, 2, 1 and 1%, and the other 84 together 39%.", "These are the 8 modes with the largest shares of the heat on this mesh of 175 wavevectors, each with its number of equivalent wavevectors, its frequency, speed and lifetime, and their joint share: branch 3 at q = (1/7, 0, 0), ×2, 57 cm⁻¹, 5.5 km/s, 5.4 ps, 7.0%; branch 2 at q = (0, 1/5, 0), ×2, 34 cm⁻¹, 4.0 km/s, 4.9 ps, 3.0%; branch 2 at q = (1/7, 1/5, 0), ×2, 40 cm⁻¹, 3.1 km/s, 7.4 ps, 2.6%; branch 1 at q = (0, 0, 1/5), ×2, 28 cm⁻¹, 3.4 km/s, 5.9 ps, 2.5%; branch 1 at q = (0, 1/5, 0), ×2, 28 cm⁻¹, 3.6 km/s, 4.8 ps, 2.3%; branch 1 at q = (1/7, 0, 0), ×2, 32 cm⁻¹, 3.5 km/s, 4.1 ps, 2.1%; branch 1 at q = (1/7, −1/5, 0), ×2, 44 cm⁻¹, 3.4 km/s, 5.7 ps, 2.1%; branch 3 at q = (0, 1/5, −1/5), ×2, 76 cm⁻¹, 4.8 km/s, 2.7 ps, 2.0%. The modes nearest Γ also stand for the longer waves that the mesh misses, so their shares, and those of the lowest frequencies, depend on the mesh. The four-phonon rates are sampled at random, so the lifetime and share of a mode that is scattered mostly that way can be far off.", "It would be 128% higher without four-phonon scattering, the same with one isotope of each element, and the same by relaxation times. The rise without four-phonon scattering is more than those collisions' share suggests, partly since it rests on modes with little other scattering, which are sampled coarsely. Tunnelling between modes gives 55% of it, or 0.74 W/(m K), which is left out of the shares of the heat above. Our own correction for the longest sound waves, which phono3py's mesh samples poorly, gives 7% of the conductivity. In grains of 100 nm, whose walls scatter every phonon, it is 1.30 W/(m K), or 96% as much. That includes 0.74 W/(m K) of tunnelling, which was calculated again with the walls' scattering added to the modes' widths. Of the heat in those grains, tunnelling aside, half is carried below 76 cm⁻¹ and nine tenths below 261, and the lowest three branches carry 54%. With tunnelling, the conductivity within such a grain is 1.34 W/(m K) along a, 1.32 along b and 1.20 along c. Tunnelling isn't calculated again for the mean values without four-phonon scattering and with one isotope of each element, but is held at 0.74 W/(m K).", "By the fitted force constants, the lowest optical mode at Γ is 73 cm⁻¹, with 58% of its kinetic energy on O (14% on O3 and 11% on O8), 14% on P, 13% on Sc and 12% on K; and the lowest mode of the waves that double the cell, at q = (0, 0, 1/2), is 56 cm⁻¹, moving the atoms mostly along b, with 53% of its kinetic energy on O, 22% on P (11% on P2 and 11% on P1) and 12% on Sc. A mode can be low because its atoms are heavy, so these shares needn't show which atom is held most loosely.", "At 300 K its phonons are strongly damped. Heat then also shifts their frequencies, which is left out, and can change the value by a third or more. The widths and the four-phonon share may be too high, and the conductivity too low, since the crystal has stiff bonds, with phonons up to 3695 cm⁻¹, and where such bonds swing, as in a molecular ion, this method can overstate four-phonon scattering. Hydrogen's zero-point motion is large, and its effect on the force constants is left out. In our test, r²SCAN gave LiH 1.5 times its measured conductivity, and NaH 3 times a pressed pellet's.", "A separate calculation of its harmonic spectrum, by frozen waves, found no imaginary mode at its own wavevectors."]}, "run_times": {"this_property": ["Drawing of randomly displaced supercells: 7 s on 4 vCPUs (AMD EPYC).", "r²SCAN single point, 146 runs: from 5 s (90 atoms, 4 k-points) to 45 s (150 atoms, 2×2×2 k-mesh) on 16 vCPUs, summing to 45 min.", "r²SCAN DFPT permittivity and Born charges with their ground state (30 atoms, 32 k-points, further k-points of its own for the field's response): 17 s on 16 vCPUs (AMD EPYC).", "phono3py and FourPhonon, phonon Boltzmann transport with three-phonon scattering and randomly sampled four-phonon processes, after a fit of force constants to given forces (30 atoms, 175 three-phonon q-points): 26 min on 32 vCPUs (AMD EPYC).", "Together these used 26 vCPU-hours."]}}